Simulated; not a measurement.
{"formula": "LaTe3", "space_group": "Cmcm", "property": "relaxed structure and ground state", "method": {"name": "BEEF-vdW", "program": "VASP 6.6.1", "in_general": "The crystal is relaxed with density functional theory in VASP, a plane-wave PAW code, using BEEF-vdW, a nonlocal van der Waals functional that was trained on molecules, solids and surfaces, with spin. DFT starts from a learned potential's guess (PET-MAD or PET-OMat) where that lies near the starting structure, and from the starting structure too where the guess goes far. A few collinear magnetic orders are tried wherever a moment survives, and the relaxation keeps the starting symmetry unless such an order lowers it. All this is at 0 K, for perfectly ordered crystals, without zero-point energy, spin–orbit coupling or a Hubbard U. VASP gives the energies, forces and stresses, and our own optimiser moves the atoms and the cell, with the stress corrected for the finite cutoff."}, "values": {"volume_Å3_per_atom": 33.84, "density_g_per_cm3": 6.4, "formation_energy_eV_per_atom": -1.064, "band_gap_eV": 0.0, "magnetic_order": "none"}, "structure": {"cell": {"a": 4.461, "b": 27.208, "c": 4.461}, "sites": [["La", "4c", 0, 0.1702, 0.25], ["Te", "4c", 0, 0.2952, 0.25], ["Te", "4c", 0, 0.5731, 0.25], ["Te", "4c", 0, 0.927, 0.25]], "relaxed_in": "BEEF-vdW", "starting_structure": "a calculated one from the Materials Project", "before_relaxation": {"space_group": "Cmcm", "cell": {"a": 4.428, "b": 27.172, "c": 4.431}, "sites": [["La", "4c", 0, 0.1705, 0.25], ["Te", "4c", 0, 0.295, 0.25], ["Te", "4c", 0, 0.5734, 0.25], ["Te", "4c", 0, 0.9265, 0.25]]}}, "notes_on_the_results": {"notes": ["Relaxed LaTe₃: space group Cmcm, 8 atoms in the primitive cell, 33.84 Å³ per atom, 6.40 g/cm³", "Neighbours: La has 9 Te (4 at 3.29, 1 at 3.40 and 4 at 3.46 Å). Te1 has 5 La (4 at 3.29 and 1 at 3.40 Å). Te2 has 4 Te at 3.15 Å and 2 La at 3.46 Å. Te3 has 4 Te at 3.15 Å and 2 La at 3.46 Å.", "The strongest bonds, judged by their lengths, form layers, and the shortest contact between those is Te–Te at 4.55 Å.", "Formation energy: −1.064 eV per atom, from double hcp La (space group P6_3/mmc) and trigonal Te (space group P3_121).", "Magnetism: no moments. No lower state came from starting with parallel spins.", "Band gap (BEEF-vdW): none, so it is a metal. The density of states at the Fermi level, averaged over about 0.1 eV, is 0.25 per eV per atom."]}, "run_times": {"this_calculation": ["VASP, BEEF-vdW single point, 3 runs (8 atoms, light settings): from 63 s (20 k-points, spin-polarised) to 1.9 min (96 k-points, spin-polarised) on 16 vCPUs, summing to 4.0 min.", "The learned potential PET-OMat, finite-difference Hessian to precondition DFT's relaxation, 2 runs (8 atoms): 7 s each on 4 vCPUs (Intel Xeon).", "VASP, BEEF-vdW relaxation, 2 runs (8 atoms): 5.2 min (80 k-points, 5 steps) and 15 min (243 k-points, 4 steps) on 16 vCPUs.", "VASP, BEEF-vdW single point with band energies (8 atoms, 243 k-points, bands at 96 k-points): 3.4 min on 16 vCPUs (Intel Xeon).", "Together these used 7.3 vCPU-hours."]}}